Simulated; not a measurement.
{"material": "amorphous Ta₅₂Ga₂₆Zn₂₂ oxide", "nominal_atomic_percent": {"Ga": 8.93, "O": 65.64, "Ta": 17.87, "Zn": 7.56}, "how_its_cells_were_made": "The learned potential PET-MAD-S 1.6 cooled 6 melts of about 97 atoms (starting temperature 3700 to 4300 K) at 82 to 95 K/ps, with its pressure corrected to DFT's, to 45% of their starting temperature, and then to 300 K in a few ps. VASP, in r²SCAN+rVV10 without spin, then relaxed each glass's atoms and volume at 0 K. Springs kept the hot anions from pairing. So fast a quench leaves more disorder than a real glass has, and the composition may really crystallise or unmix.", "cell": "Number 1 of 6. One cell's values scatter about the glass's.", "atoms_in_the_cell": {"Ga": 9, "O": 63, "Ta": 17, "Zn": 7}, "structure": {"method": "A learned potential's quench, last relaxed in r²SCAN+rVV10 by our DFT code.", "cubic_cell_side_angstrom": 10.866, "positions_angstrom": {"Ga": [[7.8, 6.09, 3.13], [2.53, 5.54, 1.92], [0.24, 7.45, 7.04], [2.95, 6.03, 7.23], [4.49, 3.36, 7.79], [3.76, 0.53, 4.59], [5.4, 4.74, 2.37], [0.32, 2.32, 8.77], [6.16, 3.52, 10.33]], "O": [[10.53, 2.76, 6.97], [2.78, 2.5, 2.19], [1.27, 0.81, 7.95], [0.23, 9.55, 0.98], [6.41, 4.06, 3.8], [7.97, 3.27, 5.94], [7.29, 6.43, 4.91], [3.62, 1.98, 8.63], [1.4, 3.79, 4.46], [7.68, 4.54, 10.69], [3.76, 6.51, 0.91], [5.23, 4.35, 9.07], [8.59, 1.01, 7.59], [1.41, 1.54, 10.22], [9.97, 10.2, 9.25], [2.96, 9.07, 1.16], [9.64, 2.26, 9.91], [0.6, 0.66, 2.62], [6.92, 1.88, 9.88], [9.95, 2.5, 4.14], [3.75, 4.96, 3.15], [7.0, 10.16, 8.94], [4.58, 8.26, 9.44], [9.35, 7.93, 0.02], [9.5, 7.61, 6.3], [10.82, 3.29, 1.64], [1.97, 4.64, 0.36], [2.25, 1.35, 5.37], [10.44, 0.25, 5.57], [10.12, 5.13, 10.46], [1.93, 9.48, 9.7], [2.81, 9.85, 5.37], [1.24, 6.04, 6.54], [6.6, 8.88, 2.48], [6.03, 8.51, 7.05], [3.26, 0.09, 2.84], [5.88, 0.63, 2.57], [8.33, 2.18, 1.55], [6.45, 6.09, 1.95], [1.27, 7.22, 0.14], [3.91, 0.71, 0.16], [6.91, 8.2, 0.04], [1.1, 8.74, 3.54], [8.61, 10.3, 2.82], [8.31, 10.53, 0.31], [2.64, 6.43, 9.01], [5.24, 10.28, 5.05], [8.94, 7.56, 2.66], [0.89, 5.78, 2.72], [4.56, 2.19, 4.07], [7.58, 1.09, 4.72], [3.55, 4.43, 6.59], [10.85, 7.19, 8.87], [7.64, 9.18, 5.15], [5.47, 2.47, 6.54], [8.98, 4.79, 2.38], [7.64, 7.12, 8.36], [9.94, 5.24, 4.9], [1.01, 9.06, 7.01], [3.71, 10.3, 7.88], [5.27, 3.21, 1.16], [1.1, 4.02, 8.69], [3.69, 7.47, 6.44]], "Ta": [[3.12, 7.81, 10.64], [9.13, 3.54, 0.68], [8.22, 8.91, 1.34], [10.58, 4.31, 3.5], [2.84, 0.53, 9.38], [1.22, 10.75, 6.3], [6.43, 2.64, 4.98], [7.69, 7.65, 6.2], [4.26, 9.2, 6.5], [8.28, 0.69, 9.53], [9.19, 1.8, 6.0], [0.06, 8.86, 10.03], [6.42, 8.43, 9.13], [6.88, 10.24, 3.73], [1.0, 5.52, 9.84], [1.61, 9.92, 2.27], [4.37, 1.54, 1.82]], "Zn": [[1.42, 1.98, 3.71], [3.37, 3.85, 4.7], [8.56, 6.29, 9.99], [0.47, 4.34, 6.24], [1.57, 2.76, 0.75], [10.77, 7.39, 2.98], [9.56, 1.13, 2.65]]}}, "density": {"method": "The volume that VASP's r²SCAN+rVV10 gave after the learned potential's quench.", "known_error": "It was 4% from the measured density (root mean square) in 45 oxide glasses and dense films.", "g_per_cm3": 6.69}, "thermal_conductivity": {"method": "Calculated by the harmonic theory of Allen and Feldman, in r²SCAN+rVV10 without spin, by our plane-wave PAW DFT code. That relaxed the cell's atoms again at its volume, to 0.003 eV/Å, and found its force constants by perturbation theory, at 500 eV and Γ. They were interpolated to 4×4×4 wavevectors, with the long-ranged forces of the Born charges. A mode's diffusivity sums its couplings to the others by the heat flux, and we gave that sum's delta function a Gaussian's standard deviation of 1.1 meV, which is four spacings of the lower half of the modes. The modes have Bose–Einstein statistics, and the structure is frozen at every temperature. Anharmonicity, the long free paths of sound waves, any electrons' heat and a film's interfaces are left out.", "known_error": "It usually reads low, and it failed its check on films. For about 55 bulk oxide glasses at room temperature, it gave a median 0.8 of the measured value, and 0.65 to 1.1 for eight in ten. About a quarter of those were measured as diffusivities, which we multiplied by our own heat capacities. For 19 oxide and nitride films the median was 0.8 too, but that range was 0.5 to 1.6, and it predicted the changes between one laboratory's films no better than assuming none. In–Zn and In–Ga–Zn oxides read 0.45 to 0.75, and no oxide of Hf or Zr could be checked. Other temperatures are nearly unchecked, and the cold values can be much lower still, as Si₃N₄'s was at 100 K.", "at_300_k_w_per_m_k": 0.679, "along_x_y_and_z_at_300_k_w_per_m_k": [0.689, 0.681, 0.667], "by_temperature_w_per_m_k": {"100 K": 0.367, "150 K": 0.485, "200 K": 0.57, "250 K": 0.632, "300 K": 0.679, "400 K": 0.74, "500 K": 0.775, "600 K": 0.797}}, "dielectric_response": {"method": "Perturbation theory in r²SCAN+rVV10 by our DFT code, on a shifted 2×2×2 mesh, with the ions' part from the harmonic modes at Γ. One soft mode can dominate that part in a cell.", "known_error": "These weren't themselves checked against measurements. In 356 oxide cells both constants were a median 2% above those of a method in VASP, whose static constant erred by about 25% against measured oxides. That one was 1.6 to 1.8 times too high for five of nine films with much La or Zr, and only 0.4 to 0.6 of the four highest measured constants, those of Nb₂O₅, SrTa₂O₆, LaLuO₃ and a bismuth borate.", "electronic_dielectric_constant": 3.93, "static_dielectric_constant": 16.8, "mean_born_charges_e": {"Ga": 3.2, "O": -2.28, "Ta": 5.83, "Zn": 2.25}}, "run_times": ["r²SCAN+rVV10 relaxation, perturbation theory with a field and Allen–Feldman sums in our DFT code (96 atoms): 517 s on 16 vCPUs (AMD EPYC)."]}